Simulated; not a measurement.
{"formula": "Ti6VIn", "space_group": "R-3m", "property": "plasma frequency and Fermi velocity", "method": {"name": "r²SCAN", "program": "The DFT code and BoltzTraP2 26.3.1", "known_error": "In our tests on 28 metals, its plasma frequencies missed the measured ones by 13% in the median and were mostly too high, most of all in the magnets Fe and FeSn, at 1.7 and 2.6 times the measured."}, "notes": ["BoltzTraP2 interpolated the bands from 396 irreducible k-points. The sums over the Fermi surface are at 300 K, without spin–orbit coupling. The plasma frequency is Drude's, unscreened. All electrons are taken to have one mean free path λ, which isn't calculated. Correlations that make electrons heavier are left out.", "These are the figures of the magnetic order that is given, and can change much with that order.", "The remaining notes are on the crystal's structure and ground state.", "r²SCAN can give a metal moments that are too large, or that the real one lacks, and can choose the wrong order."], "structure": {"cell": {"a": 4.657, "c": 22.725}, "sites": [["Ti", "6c", 0, 0, 0.1193], ["Ti", "6c", 0, 0, 0.2485], ["Ti", "6c", 0, 0, 0.3692], ["V", "3a", 0, 0, 0], ["In", "3b", 0, 0, 0.5]], "relaxed_in": "r²SCAN", "starting_structure": "a calculated one from the Alexandria database"}, "values": {"plasma_frequency_eV": 2.07, "rms_fermi_velocity_1e5_m_per_s": 2.02, "resistivity_times_mean_free_path_1e-16_ohm_m2": 24.9, "lowest_plasma_frequency_eV": 2.07, "highest_plasma_frequency_eV": 2.08, "resistivity_times_mean_free_path_along_best_axis_1e-16_ohm_m2": 23.8, "resistivity_times_mean_free_path_along_worst_axis_1e-16_ohm_m2": 25.5, "spin_polarisation_of_current_percent": -25}, "ground_state": {"method": "r²SCAN", "program": "dft", "energy_above_hull_meV_per_atom": 0, "magnetic_order": "ferrimagnetic"}, "notes_on_the_results": {"notes": ["The plasma frequency is 2.07 eV in the ab plane and 2.08 along c, with a root mean square of 2.07.", "The resistivity times λ is 25.5 × 10⁻¹⁶ Ω m² in the ab plane and 23.8 along c, with a harmonic mean of 24.9.", "The mean plasma frequency is 1.27 eV for the majority spin and 1.64 eV for the minority spin, which add in squares. In these sums the two spins have 0.43 and 0.29 states per eV and atom, with root-mean-square velocities of 1.60 and 2.53 × 10⁵ m/s. With one relaxation time, the current's spin polarisation is 25%, in favour of the minority spin."]}, "run_times": {"this_property": ["r²SCAN single point with band energies, 5 runs (8 atoms, 784 k-points, spin-polarised): from 10 s (bands at 58 k-points) to 40 s (bands at 320 k-points) on 16 vCPUs, summing to 2.1 min.", "BoltzTraP2, band interpolation and Boltzmann transport, 3 runs (8 atoms, 13 bands): from 6 s (396 irreducible k-points) to 7 s (144 irreducible k-points) on 4 vCPUs (Intel Xeon), summing to 20 s.", "Together these used 35 vCPU-minutes."]}}